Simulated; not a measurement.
{"material": "amorphous Si₇₂La₂₈ oxynitride with 69% N", "family": "silicate glasses and oxynitrides", "design": {"base": "Si", "second": "La", "second_percent": 28, "third": null, "third_percent": 0, "fourth": null, "fourth_percent": 0, "nitrogen": 69}, "nominal_atomic_percent": {"La": 11.75, "N": 40.04, "O": 17.99, "Si": 30.22}, "method": "One cell of this glass, which learned potentials quenched from the melt and DFT then relaxed. One cell's values scatter about the glass's. Springs kept the hot anions from pairing. So fast a quench leaves more disorder than a real glass has, and the composition may really crystallise or unmix. VASP then calculated the cells in r²SCAN+rVV10 at one k-point, without spin. A cell counts as relaxed if no force is over 0.15 eV/Å. A learned potential proposes how the ions follow a strain or a field, and directions in which it slides are pinned. That can leave one cell's modulus a fifth too high. The moduli are Voigt's averages, an upper bound. Neighbours are counted within 1.32 times the cation's usual distance to its three nearest anions, and their means are over the cations. The mean bond length averages each kind of bond's median. The formation energy is from the elements' crystals and molecules, whose runs had their own cutoff and k-meshes, with no correction. The electrons' responses are plain r²SCAN's. The spectrum is of independent electrons on a finer mesh, with the empty bands raised by HSE06's shift. Tauc's line is fitted where α is 30,000 to 200,000 per cm, and no gap is given where it ends well below the cells' lowest transitions. The index is at 633 nm, from ε∞ in a finite field, with that spectrum's dispersion.", "check_against_measurements": {"summary": "Against measurements on dense films and bulk glasses of oxides and oxynitrides, this method's mean error, and its root-mean-square error in a change, were: density 1% low and 5% (45 cases); Young's modulus 18% low and 21% (29 cases); index 1% high and 3% (34 cases); dielectric constant κ 3% low and 37% (76 cases); Tauc gap 13% low and 23% (31 cases, and 1 with no value). Over amorphous materials of all sorts, they were 1% high and 2% for 50 bond lengths, and 1% high and 13% for 53 coordination numbers. No formation energy or thermal conductivity was compared.", "properties": {"density": {"bar": "met", "least_change_taken_as_resolved": "12%"}, "Young's modulus": {"bar": "missed, with an error in a change of 21% (23% among films), against a bar of 11% and 64% for predicting no change", "least_change_taken_as_resolved": "26%"}, "refractive index": {"bar": "missed, with an error in a change of 4.1% among films, against a bar of 3.5% and 19% for predicting no change", "least_change_taken_as_resolved": "7%"}, "dielectric constant κ": {"bar": "missed, with an error in a change of 37% (45% among films), against a bar of 15% and 90% for predicting no change", "least_change_taken_as_resolved": "57%"}, "Tauc gap": {"bar": "missed, with an error in a change of 23%, against a bar of 9% and 39% for predicting no change", "least_change_taken_as_resolved": "26%"}, "mean bond length": {"bar": "missed, with an error in a change of 2.7% among films, against a bar of 2% and 22% for predicting no change", "least_change_taken_as_resolved": "4%"}, "mean coordination number": {"bar": "missed, with an error in a change of 13% (15% among films), against a bar of 10% and 69% for predicting no change", "least_change_taken_as_resolved": "17%"}}}, "atoms_in_the_cell": {"La": 12, "N": 40, "O": 18, "Si": 30}, "density_g_per_cm3": 4.272, "youngs_modulus_gpa": 145.727, "mean_coordination": 4.81, "mean_bond_length_angstrom": 2.065, "formation_energy_ev_per_atom": -1.91, "bulk_modulus_gpa": 111.234, "shear_modulus_gpa": 56.851, "failures": [], "structure_from_the_learned_potential": {"cubic_cell_side_angstrom": 10.943, "positions_angstrom": {"La": [[2.717, 0.842, 4.928], [3.986, 5.417, 7.444], [6.226, 10.644, 4.041], [2.345, 1.024, 0.507], [10.233, 1.845, 9.195], [0.172, 6.21, 3.249], [6.98, 6.254, 2.952], [10.582, 4.322, 6.184], [9.196, 6.832, 10.264], [5.221, 3.639, 10.917], [3.641, 8.933, 2.401], [1.664, 8.338, 6.291]], "N": [[2.646, 6.485, 2.3], [8.59, 6.039, 6.307], [3.487, 6.738, 5.172], [10.54, 6.727, 8.227], [1.18, 10.203, 1.685], [4.194, 9.325, 5.917], [9.371, 1.859, 3.009], [3.983, 0.217, 3.102], [6.419, 4.781, 7.796], [8.307, 4.219, 1.677], [4.411, 3.346, 6.074], [1.863, 4.662, 4.153], [1.456, 4.536, 8.182], [3.21, 9.889, 8.66], [6.201, 1.891, 8.034], [8.18, 9.046, 3.832], [3.295, 7.967, 0.075], [0.114, 6.75, 5.508], [2.943, 2.694, 2.237], [8.501, 0.18, 8.122], [8.607, 2.859, 7.408], [0.94, 2.135, 4.07], [4.855, 1.467, 0.851], [10.014, 4.114, 10.341], [5.012, 7.689, 9.184], [9.484, 8.906, 6.479], [7.862, 8.262, 8.704], [5.982, 7.246, 6.606], [9.346, 10.245, 1.432], [3.834, 0.855, 7.187], [10.502, 10.588, 4.28], [0.284, 3.849, 1.923], [1.083, 5.918, 10.758], [1.675, 1.646, 8.761], [2.356, 7.169, 8.462], [7.362, 3.486, 9.988], [5.536, 2.375, 3.684], [8.025, 0.235, 5.5], [3.92, 3.243, 8.816], [5.994, 9.96, 7.879]], "O": [[3.838, 5.629, 10.775], [9.02, 1.862, 0.414], [0.2, 0.149, 10.406], [5.488, 8.034, 3.892], [8.617, 7.44, 1.694], [4.59, 4.882, 3.55], [1.399, 10.711, 6.79], [6.503, 4.86, 5.066], [1.731, 3.326, 10.617], [10.614, 8.506, 10.791], [6.036, 6.608, 0.751], [6.723, 0.238, 10.227], [5.55, 9.688, 1.204], [7.163, 0.653, 1.877], [10.11, 1.716, 5.874], [9.655, 4.419, 4.016], [1.902, 9.352, 4.105], [10.611, 8.452, 2.865]], "Si": [[4.809, 7.815, 5.382], [6.26, 8.21, 8.099], [0.506, 4.307, 0.26], [6.988, 5.693, 6.492], [10.449, 1.348, 4.268], [2.538, 6.444, 0.618], [8.636, 9.441, 7.818], [3.288, 8.293, 9.285], [8.771, 0.888, 1.716], [2.223, 3.244, 8.979], [10.831, 9.933, 0.538], [5.255, 3.729, 4.641], [6.0, 0.207, 0.746], [4.416, 10.188, 7.332], [7.216, 3.367, 8.284], [8.641, 1.354, 6.598], [1.621, 3.339, 3.09], [9.03, 8.837, 2.409], [9.552, 3.56, 2.649], [1.07, 6.105, 8.845], [4.839, 7.027, 10.746], [2.324, 0.344, 7.971], [6.775, 0.38, 8.623], [3.161, 5.696, 3.813], [9.833, 7.099, 6.648], [0.62, 9.754, 3.213], [4.628, 2.375, 7.464], [9.068, 9.885, 5.014], [8.595, 3.535, 0.158], [4.391, 1.805, 2.554]]}}, "structure_relaxed_by_dft": {"cubic_cell_side_angstrom": 10.929, "positions_angstrom": {"La": [[2.709, 0.868, 4.914], [4.006, 5.422, 7.463], [6.224, 10.637, 4.109], [2.378, 1.007, 0.47], [10.26, 1.866, 9.17], [0.146, 6.207, 3.216], [7.024, 6.257, 3.023], [10.677, 4.278, 6.117], [9.184, 6.803, 10.247], [5.257, 3.715, 0.137], [3.635, 8.901, 2.412], [1.656, 8.352, 6.29]], "N": [[2.616, 6.474, 2.295], [8.57, 6.069, 6.179], [3.472, 6.734, 5.174], [10.514, 6.663, 8.182], [1.193, 10.198, 1.671], [4.192, 9.334, 5.888], [9.332, 1.842, 3.0], [4.028, 0.2, 3.123], [6.445, 4.806, 7.781], [8.255, 4.2, 1.658], [4.396, 3.338, 6.07], [1.831, 4.658, 4.154], [1.487, 4.509, 8.175], [3.195, 9.857, 8.629], [6.235, 1.881, 7.951], [8.18, 9.031, 3.834], [3.253, 7.947, 0.069], [0.151, 6.729, 5.477], [2.918, 2.651, 2.275], [8.508, 0.181, 8.123], [8.63, 2.874, 7.427], [0.898, 2.179, 4.118], [4.851, 1.497, 0.866], [9.979, 4.095, 10.321], [5.007, 7.665, 9.184], [9.504, 8.89, 6.48], [7.866, 8.247, 8.694], [5.962, 7.245, 6.604], [9.342, 10.216, 1.414], [3.834, 0.857, 7.181], [10.503, 10.581, 4.276], [0.26, 3.841, 1.919], [1.055, 5.901, 10.721], [1.71, 1.642, 8.776], [2.35, 7.15, 8.429], [7.304, 3.506, 9.978], [5.551, 2.401, 3.66], [8.04, 0.234, 5.513], [3.971, 3.242, 8.841], [5.99, 9.945, 7.875]], "O": [[3.816, 5.614, 10.77], [8.966, 1.838, 0.396], [0.214, 0.144, 10.37], [5.49, 8.017, 3.884], [8.65, 7.401, 1.711], [4.556, 4.876, 3.533], [1.379, 10.721, 6.783], [6.463, 4.868, 5.061], [1.73, 3.319, 10.619], [10.624, 8.486, 10.75], [5.978, 6.588, 0.825], [6.719, 0.278, 10.205], [5.399, 9.67, 1.034], [7.122, 0.554, 1.88], [10.092, 1.711, 5.888], [9.587, 4.437, 3.989], [1.919, 9.355, 4.097], [10.618, 8.451, 2.867]], "Si": [[4.796, 7.809, 5.376], [6.265, 8.2, 8.1], [0.485, 4.295, 0.255], [6.992, 5.711, 6.469], [10.408, 1.351, 4.275], [2.497, 6.436, 0.613], [8.659, 9.424, 7.825], [3.275, 8.269, 9.271], [8.73, 0.861, 1.705], [2.273, 3.236, 8.987], [10.83, 9.913, 0.519], [5.231, 3.735, 4.634], [5.955, 0.206, 0.712], [4.417, 10.174, 7.316], [7.215, 3.379, 8.271], [8.629, 1.358, 6.628], [1.589, 3.335, 3.09], [9.034, 8.826, 2.41], [9.501, 3.55, 2.635], [1.066, 6.076, 8.813], [4.816, 7.038, 10.76], [2.326, 0.34, 7.964], [6.783, 0.385, 8.601], [3.13, 5.696, 3.816], [9.829, 7.066, 6.602], [0.636, 9.76, 3.207], [4.637, 2.376, 7.464], [9.074, 9.865, 5.025], [8.554, 3.513, 0.142], [4.392, 1.794, 2.567]]}}, "run_times": ["melt and quench on the learned potential PET-MAD-S 1.6 (with VASP's single points, to correct its pressure), 6 runs (98 to 100 atoms): 6,746 to 7,704 s each on 4 vCPUs (AMD EPYC).", "r²SCAN+rVV10 relaxation in VASP, 6 runs (98 to 100 atoms): 298 to 1,085 s each on 16 vCPUs (AMD EPYC, Intel Xeon).", "r²SCAN response to a field in VASP, 4 runs (98 to 100 atoms): 1,484 to 2,953 s each on 16 vCPUs (AMD EPYC, Intel Xeon).", "r²SCAN+rVV10 force constants in VASP, 4 runs (98 to 100 atoms): 539 to 1,077 s each on 16 vCPUs (AMD EPYC).", "r²SCAN+rVV10 elastic constants in VASP, 6 runs (98 to 100 atoms): 938 to 1,496 s each on 16 vCPUs (AMD EPYC).", "HSE06 levels in VASP, 4 runs (98 to 100 atoms): 151 to 305 s each on 16 vCPUs (AMD EPYC, Intel Xeon).", "r²SCAN optical spectrum in VASP, 4 runs (98 to 100 atoms): 775 to 886 s each on 16 vCPUs (AMD EPYC).", "r²SCAN response to a field in VASP (again, by damped steps, as the Born charges had missed their sum rule) (100 atoms): 3,096 s on 16 vCPUs (AMD EPYC)."]}